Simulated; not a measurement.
{"formula": "LaCeCd2As2O2", "space_group": "P4mm", "property": "orbital make-up of the electronic states", "method": {"name": "r²SCAN, with Löwdin's projections of the states", "program": "our DFT code", "known_error": "In our tests on 61 crystals, our DFT code and VASP agreed within 0.05 eV on a centre and 1 point on a share nine times in ten, but another choice of orbitals often changes a share by 10 to 60% of itself, and typically moves a centre by 0.1 eV, or by 0.3 for an early metal's d and 0.7 for a metal's p."}, "notes": ["Our DFT code projects the states on free atoms' orbitals, made orthogonal by Löwdin's method, and our own script averages over energy, so counts and shares are approximate.", "A shell's centre is the mean energy of the middle 80% of its filled states, over all its element's atoms, and its marks are the means around their 10% and 90% points. Its count includes its share of the bonds, so a formally empty shell has one too.", "What a shell has below the lowest energy that is counted, as in the 2s bands of N, O and F, is left out, so its count can be short.", "In our tests against measurement (in arXiv:1505.05245 and arXiv:2007.11150), r²SCAN put the d states of Zn and Cd 1.6 to 3.2 eV too high.", "Energies are from the valence-band top, and states are counted down to −12 eV, or −17 for Cd 4d and As 4s. A shell may have gaps between its marks, so its centre is a mean and needn't be a level. Weight in a distant band can pull a mark far out, and the centre too.", "The shares of the highest filled and the lowest empty state are means over any states that are degenerate with them. Those within 0.3 eV can differ, since a flatter band nearby can outweigh that state.", "The rest of the states lies in shells that aren't named, such as most elements' outer s, or in no orbital, as between the atoms. Most metals' empty p shells aren't projected on, so their neighbours' counts and shares take in part of that weight.", "The d shells of La and Ce are wide enough to take in part of the neighbours' states, so their weight in the filled states can be too high.", "The f shell of La is empty in the free atom, so its count is mixed in from other states, and its weight in the filled states depends much on the projection.", "These states are calculated without spin–orbit coupling, which would split Ce 4f.", "The remaining notes are on the crystal's structure and ground state.", "r²SCAN leaves the 4f electron of trivalent Ce at the Fermi level, which can make an insulator a metal. A partly filled 4f shell has several states in r²SCAN, and a calculation can end in one that is up to 0.1 eV per atom above the lowest.", "Beside the open 4f shell of trivalent Ce, Eu or Yb, the gap in r²SCAN usually opens at the 4f levels, and was 4 to 8 times too narrow in our tests on five oxides.", "r²SCAN can choose the wrong magnetic order, or give one to a crystal that really has none."], "caution": "The crystal's structure or ground state is in some doubt; see the notes after the results.", "values": {"filled_shells": {"La 5d": {"electrons_per_atom": 1.3, "centre_eV": -4.63, "lower_mark_eV": -7.1, "upper_mark_eV": -2.4}, "La 4f": {"electrons_per_atom": 0.2, "centre_eV": -3.71, "lower_mark_eV": -5.1, "upper_mark_eV": -1.7}, "Ce 5d": {"electrons_per_atom": 1.3, "centre_eV": -4.64, "lower_mark_eV": -6.9, "upper_mark_eV": -2.4}, "Ce 4f": {"electrons_per_atom": 1.2, "centre_eV": -0.47, "lower_mark_eV": -3.9, "upper_mark_eV": 0.0}, "Cd 4d": {"electrons_per_atom": 10.0, "centre_eV": -9.79, "lower_mark_eV": -10.6, "upper_mark_eV": -9.3}, "As 4s": {"electrons_per_atom": 1.7, "centre_eV": -11.24, "lower_mark_eV": -12.1, "upper_mark_eV": -7.0}, "As 4p": {"electrons_per_atom": 4.3, "centre_eV": -2.95, "lower_mark_eV": -5.7, "upper_mark_eV": -1.4}, "O 2p": {"electrons_per_atom": 4.7, "centre_eV": -4.52, "lower_mark_eV": -5.2, "upper_mark_eV": -3.5}}, "shares_within_0.3_eV_of_the_valence_band_top_percent": {"Ce 4f": 95, "As 4p": 1, "Ce 5d": 1, "O 2p": 1, "the rest": 1}, "shares_within_0.3_eV_of_the_conduction_band_bottom_percent": {"Ce 4f": 80, "Ce 5d": 7, "As 4p": 2, "La 5d": 2, "As 4s": 1, "La 4f": 1, "O 2p": 1, "the rest": 6}, "shares_of_the_highest_filled_state_percent": {"Ce 4f": 93, "As 4p": 3, "O 2p": 2, "Ce 5d": 1, "the rest": 1}, "shares_of_the_lowest_empty_state_percent": {"Ce 4f": 67, "Ce 5d": 11, "La 5d": 3, "La 4f": 1, "the rest": 16}, "other_spins_edge_below_the_valence_band_top_eV": 0.68, "other_spins_edge_above_the_conduction_band_bottom_eV": 0.33, "top_and_bottom_have_opposite_spins": false}, "structure": {"cell": {"a": 4.211, "c": 9.274}, "sites": [["La", "1a", 0, 0, 0], ["Ce", "1b", 0.5, 0.5, 0.2475], ["Cd", "2c", 0.5, 0, 0.6233], ["As", "1a", 0, 0, 0.4317], ["As", "1b", 0.5, 0.5, 0.816], ["O", "2c", 0.5, 0, 0.1265]], "relaxed_in": "r²SCAN", "starting_structure": "a calculated one from the Open Quantum Materials Database"}, "ground_state": {"method": "r²SCAN", "program": "our DFT code", "energy_above_hull_meV_per_atom": 0, "magnetic_order": "ferromagnetic", "kind_of_order_is_decided_in_this_method": false}, "notes_on_the_results": {"notes": ["The remaining notes are on the crystal's structure and ground state.", "The magnetic order is undecided, since the lowest states are too close to rank with confidence.", "The gap depends on the order: in r²SCAN and on the same k-points, another state, with opposed spins and no net moment, has a gap that is 0.16 eV wider.", "In its magnetic order, a distortion shifts atoms by up to 0.03 Å, which is averaged out in the structure that is given.", "The search for the ground state has two passes, and its times and messages cover both. That descent is used where it ends clearly lower. The competing phases had no such descent, so a magnetic one may have a lower state too, which would raise the crystal against it.", "The filling of the orbitals can lower the symmetry, and so split sites and k-points that would be equivalent. The space group, polarity and names of k-points here are those of the structure with any slight distortion averaged out. To within 0.01 Å, the relaxed atoms themselves have the space group Pm."]}, "run_times": {"this_property": ["Our DFT code, r²SCAN single point with density of states (8 atoms, 196 k-points, 1,014-point k-mesh for the density of states, spin-polarised): 12 min on 4 vCPUs (Intel Xeon)."]}}